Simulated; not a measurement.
{"formula": "ScInS3", "space_group": "Cmc2_1", "property": "point defect", "of": {"defect": "Mg on Sc's site"}, "method": {"name": "r²SCAN+rVV10 supercell at one k-point, searched from several starting structures in PBEsol, corrected for its size, and set against HSE06's band edges", "program": "VASP 6.6.1, with our DFT code for the band edges and the permittivity, and pydefect 0.10.1 for the correction", "known_error": "Twenty-four acceptors' levels were 0.26 eV from measured ones on average, and mostly too deep, and localised holes were up to 0.8 eV too deep; formation energies were 0.5 eV off for Schottky and Frenkel pairs, nearly all in halides, and a like calculation of neutral oxygen vacancies was 0.8 eV off."}, "notes": ["Charges from +1 to −1 were calculated, in a supercell of 50 atoms whose images lie 10.0 Å apart. There, at one mean-value k-point, away from Γ, VASP relaxed ten defect structures with PBEsol, and then, with r²SCAN+rVV10, the best at each charge that the defect held. A relaxation stops, often at its first step in the second functional, once it is predicted to gain under 4 meV more in the first or 8 meV in the second, and that gain is counted. One that runs out of steps may have up to 50 meV left. The size correction (after Kumagai and Oba) uses a static permittivity of 7.9 to 15.0 by axis.", "The remaining notes are on the crystal's structure and ground state.", "The gap in r²SCAN+rVV10 is typically 20 to 30% too narrow, by our tests."], "caution": "Some of these results are doubtful; see the notes after them.", "structure": {"cell": {"a": 3.87, "b": 19.009, "c": 6.332}, "sites": [["Sc", "4a", 0, 0.1698, 0], ["In", "4a", 0, 0.3897, 0.0615], ["S", "4a", 0, 0.0602, 0.7466], ["S", "4a", 0, 0.2738, 0.2669], ["S", "4a", 0, 0.3924, 0.682]], "relaxed_in": "r²SCAN+rVV10", "starting_structure": "a calculated one from the Alexandria database"}, "values": {"host_band_gap_eV": 2.67, "stable_charges": [1, 0, -1], "transition_levels": [{"charges": "+1/0", "above_valence_band_eV": 0.06, "below_conduction_band_eV": 2.61}, {"charges": "0/-1", "above_valence_band_eV": 0.24, "below_conduction_band_eV": 2.43}], "formation_energy_with_fermi_level_at_valence_band_top_eV": {"+1": 1.11, "0": 1.18, "-1": 1.42}, "formation_energy_with_fermi_level_in_mid_gap_eV": 0.08, "growth_for_these_energies": {"favours_the_defect": "most", "chemical_potentials_from_elements_at_0_K_eV": {"Mg": -3.52, "Sc": -5.54}, "in_equilibrium_with": ["the phases into which the crystal would decompose, in its place", "elemental S", "solid In₂S₃ from the Materials Project", "solid Sc₂S₃ from the Materials Project", "solid MgIn₂S₄ from the Materials Project"]}, "unpaired_electrons": {"+1": 0, "0": 1, "-1": 0}, "capture_of_a_carrier": {"charge_before": 0, "captures": "electron", "zero_phonon_line_eV": 2.43, "relaxation_energy_eV": 0.45, "mean_phonon_energy_meV": 28, "huang_rhys_factor": 16.1, "classical_barrier_to_nonradiative_capture_eV": 2.17, "emission_peak_if_radiative_eV": 1.98, "emission_width_at_300_K_eV": 0.38}}, "ground_state": {"method": "r²SCAN+rVV10", "program": "our DFT code", "energy_above_hull_meV_per_atom": 52, "magnetic_order": "none"}, "notes_on_the_results": {"notes": ["Aligned by the mean electrostatic potential, HSE06's valence-band top lies 0.35 eV below r²SCAN+rVV10's, and its conduction-band bottom 0.33 eV above r²SCAN+rVV10's, whose gap is 2.00 eV with the supercell's settings. Unless it is said below, a deep level stays put while those edges move, so its depth changes by that edge's shift.", "At the level (0/−1) the hole is localised on a single S (one with 1 In, 1 Mg and 1 Sc neighbours), though it is at the point of spreading. Its energy is taken from the orbital that it empties, in the distorted cell with that orbital filled, since r²SCAN would spread it out, and moves with the valence-band top from r²SCAN to HSE06.", "At a charge of −1, it has 6 S at 2.56 to 2.71 Å, where Sc had 6 S at 2.54 to 2.66 Å. At a charge of +1, it has 6 S at 2.48 to 2.77 Å, where Sc had 6 S at 2.54 to 2.66 Å, and lies 0.4 Å off the site, and one S atom has moved 1.0 Å off its site, and two S have formed a bond of 2.13 Å. At a charge of 0 the defect has the localised hole. 56% of its orbital is on one S, with 6% on another S nearby. The first S's bond to In, of 2.38 Å, lengthens by 0.05 Å, its bond to Sc, of 2.51 Å, lengthens by 0.13 Å, and its bond to Mg, of 2.58 Å, hardly changes. The S moves 0.29 Å relative to those neighbours.", "These energies put the crystal 52 meV per atom above its competing phases of other formulas, so it is taken as level with them, which narrows the chemical potentials' range or fixes them.", "At a charge of 0 the defect can capture an electron from the conduction-band bottom, which frees 2.43 eV. The atoms then move, by 3.2 amu^½ Å in mass-weighted distance, and give 0.45 eV to phonons, so the emission peaks at 1.98 eV. Of that relaxation, 0.14 eV is the correction for the cell's size, mostly for the ions' polarisation beyond it. The motion and its forces are only those within the cell. By the forces that set off that motion, the phonons' mean energy is 28 meV, and so the Huang–Rhys factor is 16. That makes the band 0.26 eV wide at half its height in the cold, and 0.38 eV at 300 K. The two states' parabolas cross 2.2 eV up, which is the classical barrier to capture without light. Any error in HSE06's gap passes into these energies. Stiff modes rule the phonons' mean energy, so the Huang–Rhys factor is a lower bound. In our tests in GaN, this method's emission peaks were 0.15 to 0.9 eV too low.", "With the Fermi level less than 1.25 eV below the conduction-band bottom its energy is below zero, so it would form until it had pushed the Fermi level back. No growth is in equilibrium with so unstable a crystal. Its own atoms' chemical potentials are on average 0.05 eV higher than those that are used, and one element's may be many times that, which would shift the formation energies, but not the levels.", "The level (+1/0) lies so near the valence-band top that the charge +1 may not be stable. The charge 0 is stable by only 0.09 eV, which is within this method's error, so it may not be stable at all. This Mg has no valence electron left to give once the defect's charge is −1, so at +1 the further holes are on the host's atoms. Only the nearest neighbours are listed, so longer bonds may be left out. HSE06 often makes so wide a gap too narrow, by a few tenths of an eV or, in the widest, by over 2 eV, so levels may lie further from one edge or both than is given, and one just inside the true gap may be missed. The edges' error also passes into the formation energies of charged states, and of those with a shallow or localised carrier."]}, "run_times": {"this_property": ["Our DFT code, r²SCAN single point, 2 runs (10 atoms): 6 s (36 k-points) and 12 s (200 k-points) on 4 vCPUs (AMD EPYC).", "Our DFT code, r²SCAN single point with band energies, 2 runs (10 atoms, 36 k-points): 6 s (bands at 14 k-points) and 23 s (bands at 62 k-points) on 4 vCPUs (AMD EPYC).", "Our DFT code, HSE06 single point with band energies (10 atoms, 36 k-points, bands at 1 k-point): 43 s on 16 vCPUs (AMD EPYC).", "Our DFT code, r²SCAN single point with band energies (10 atoms, 135 k-points, bands at 4 k-points): 14 s on 4 vCPUs (AMD EPYC).", "Our DFT code, r²SCAN DFPT Γ-point phonons, permittivity and Born charges with their ground state (10 atoms, 60 k-points, further k-points of its own for the field's response): 54 s on 16 vCPUs (AMD EPYC).", "pydefect, finite-size charge corrections, 17 runs: 2 to 4 s each on 4 vCPUs (AMD EPYC), summing to 48 s.", "Its runs, timed or not, include those on the perfect crystal, and any on an element, but not those behind its hull of competing phases."]}}